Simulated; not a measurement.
{"step": "cyclo[C(CHCH)CHCHCHCHCH]* → cyclo[C(CHC)CHCHCHCHCH]* + H*", "face": "Ru(10-11)", "about": "Part of a network of reactions for the thermal atomic layer deposition of Ru on itself. The slab was cut from the crystal at rev-vdW-DF2's lattice (a = 2.711, c = 4.276 Å), and is 6.5 Å thick, with its lowest 50% of atoms held. In rev-vdW-DF2 its surface energy is 10% above that of the lowest face that was tried, (0001). In rev-vdW-DF2's tests of this slab with Cl, CO and an adatom, a finer k-mesh than the energies' moved an energy of adsorption by up to 0.02 eV (1.0%), a wider cell (where the site was the same) by 0.008 eV (0.4%), and more held layers by 0.09 eV (4.8%), where the percentages are of those energies' mean size.", "method": "Plane-wave PAW DFT in our DFT code. rev-vdW-DF2 made the structures and vibrations, from starts that learned potentials proposed, and r²SCAN+rVV10, optB88-vdW and RPBE are single points on those structures. optB88-vdW is close kin to rev-vdW-DF2, so their agreement shows little, and RPBE has no dispersion, so it binds large fragments too weakly. A star marks what is adsorbed. Each fragment is alone in its cell on a clean face, where a film that grows is crowded and rough. Energies are electronic, with no zero-point energy unless they say so. The slab is Ru56, with its lowest 28 atoms held, in a cell of 0.93 nm² by 22.5 Å, with a dipole correction. Its k-mesh is 2×2 shifted for structures and 3×3 for energies, which are extrapolated from a Gaussian smearing of 0.2 eV. Each energy had a search for lower electronic states. rev-vdW-DF2's also tested for a magnet, and the other methods have spin only where it found one. Wavenumbers are with the slab held still, so by the reduced mass the stretch of a bond to one of its atoms is too low, by up to about half where that atom is much the lighter. Reactants and products are each at their lowest found, and apart, from runs that aren't among those timed here. Atoms count as bonded within 1.22 times the sum of their covalent radii plus 0.1 Å, and hollows of different stacking aren't told apart.", "search": "The learned potential PET-MAD began 18 scans and 40 guesses with the bonds half made, and refined the lowest, which it also tried at 24 other places. Another learned potential climbed from 32 copies of the lowest tops. DFT tried 2 of the lowest paths, and a lower one may exist. Moves between sites and conformers are taken to be faster than the step. One calculator jumped between all these structures, which is the likely cause of any warning on its trajectory's energy.", "known_errors": ["Against 15 barriers of small molecules on Ru, Rh, Ir and NiAl, derived from measurements (three are those of functionals that match molecular beams, one of them RPBE), the mean absolute error was 0.41 eV (46% of the mean size) in rev-vdW-DF2, 0.50 (55%) in r²SCAN+rVV10, 0.35 (39%) in optB88-vdW and 0.16 (18%) in RPBE. On average rev-vdW-DF2 put the 7 from the gas 0.56 eV (77%) too low, the 5 splittings on the surface 0.29 eV (31%) too low and the 3 recombinations 0.28 eV (22%) too high. In rev-vdW-DF2, 29 differences between them of over 0.2 eV (0.87 on average) were 58% off, and 86% had the right sign. So rev-vdW-DF2 missed our pass mark (0.2 eV and 25%, with differences under 50% off and 85% right in sign). RPBE met it. Trends between faces are barely tested. No measured case had a halogen, a precursor or a large ligand, or was on Mo or a silicide.", "A random 162 steps were searched again on PET-MAD alone, about three times as hard and from another seed. In rev-vdW-DF2 its top was over 0.1 eV lower (about 14% of a typical barrier) in 24, and that much higher in 11. Only 10 of the lower ones were converged saddles that lead to the products, and those were at most 0.5 eV lower.", "As a test of the program alone, VASP made r²SCAN+rVV10 single points on the same structures for 1099 steps of smaller fragments without spin. Its barriers differed from our DFT code's by a mean 0.004 eV (0.6% of their mean size), and by at most 0.03."], "outcome": "The top is a saddle that was converged on DFT's forces, with a negative curvature along its mode. DFT relaxations from its two sides gave the structures before and after it. Those could stop at 0.05 eV/Å, so either may be a shelf and no true minimum.", "top_above_the_reactants_eV": {"rev-vdW-DF2": 0.38, "r²SCAN+rVV10": 0.37, "optB88-vdW": 0.48, "RPBE": 0.47, "range": "0.11 eV, 26% of their mean size (0.11 eV without RPBE)"}, "reaction_energy_eV": {"rev-vdW-DF2": -0.43, "r²SCAN+rVV10": -0.52, "optB88-vdW": -0.27, "RPBE": -0.34, "range": "0.25 eV, 64% of their mean size (0.25 eV without RPBE)", "signs": "agree"}, "rates": {"about": "By transition-state theory, at kT/h over the highest in free energy of the top and the two sides, with no tunnelling, diffusion or count of equivalent paths. Where two fragments meet, a constant is per site, and is to be multiplied by both coverages. The adsorbate's atoms vibrate harmonically on a rigid slab, with imaginary modes and those under 50 cm⁻¹ raised to that, which understates the entropy of what is loosely bound.", "°C": [200, 300, 400], "forward": {"rev-vdW-DF2_zero_point_change_to_the_top_eV": -0.14, "rev-vdW-DF2_prefactor_over_the_top_at_300_°C_per_s": "6.5e+12", "log10_rate_constant_per_s": {"rev-vdW-DF2": [10.2, 10.7, 11.1], "r²SCAN+rVV10": [10.3, 10.8, 11.2], "optB88-vdW": [9.1, 9.8, 10.3], "RPBE": [9.2, 9.9, 10.4], "range": [1.2, 1.0, 0.9], "range_without_RPBE": [1.2, 1.0, 0.9]}}, "backward": {"rev-vdW-DF2_zero_point_change_to_the_top_eV": -0.02, "rev-vdW-DF2_prefactor_over_the_top_at_300_°C_per_s": "1.3e+13", "log10_rate_constant_per_s": {"rev-vdW-DF2": [4.8, 6.3, 7.3], "r²SCAN+rVV10": [3.8, 5.5, 6.7], "optB88-vdW": [5.3, 6.7, 7.7], "RPBE": [4.7, 6.2, 7.3], "range": [1.5, 1.2, 1.0], "range_without_RPBE": [1.5, 1.2, 1.0]}}}, "in_rev-vdW-DF2": {"apart": {"cyclo[C(CHCH)CHCHCHCHCH]*": "C to 2 Ru; C to 1 Ru (×7)", "cyclo[C(CHC)CHCHCHCHCH]*": "C to 4 Ru; C to 1 Ru (×7)", "H*": "H to 3 Ru"}, "along_the_path": {"before": {"eV_against_the_top_on_the_structures_mesh": -0.19, "parting_C1–H2_Å": 1.18, "bonded": "C to 3 Ru; H to 1 Ru; C to 1 Ru (×7)"}, "top": {"eV_against_the_top_on_the_structures_mesh": 0.0, "parting_C1–H2_Å": 1.57, "bonded": "C to 3 Ru; H to 1 Ru; C to 1 Ru (×7)"}, "after": {"eV_against_the_top_on_the_structures_mesh": -0.61, "parting_C1–H2_Å": 2.6, "bonded": "C to 3 Ru; H to 2 Ru; C to 1 Ru (×7)"}}, "at_the_top": {"bonds_to_the_slab_Å": {"C1–Ru(s)": [2.02, 2.02, 2.14], "H2–Ru(s)": [1.69], "C3–Ru(s)": [2.27], "C5–Ru(s)": [2.32], "C6–Ru(s)": [2.18], "C8–Ru(s)": [2.24], "C10–Ru(s)": [2.21], "C12–Ru(s)": [2.37], "C14–Ru(s)": [2.17]}, "own_bonds_Å": {"C1–C3": 1.42, "C3–C5": 1.47, "C5–C6": 1.47, "C6–C8": 1.43, "C8–C10": 1.46, "C10–C12": 1.45, "C5–C14": 1.44, "C12–C14": 1.43}, "bader_charge_e": -0.86, "bader_charges_e": {"C1": -0.43, "C3": -0.09, "C5": -0.06, "C6": -0.11, "C8": -0.11, "C10": -0.11, "C12": -0.1, "C14": -0.1}, "work_function_eV": {"clean": 5.2, "with_it": 4.22}, "d_band_centre_of_the_bonded_atoms_when_clean_eV": -1.38, "largest_move_of_a_slab_atom_Å": 0.16, "wavenumbers_cm-1": "734i 101 141 184 277 322 327 348 399 424 471 478 490 550 568 615 635 715 754 763 776 815 841 862 899 952 980 1095 1107 1148 1177 1236 1310 1338 1358 1367 1396 1438 1757 3005 3016 3018 3060 3061 3077", "structure_Å": "C1 0.00 0.00 1.19; H2 1.46 -0.05 1.76; C3 -0.80 -0.90 1.93; H4 -0.36 -1.67 2.57; C5 -2.24 -0.63 2.04; C6 -2.70 0.76 2.13; H7 -2.00 1.48 2.54; C8 -4.10 1.04 2.12; H9 -4.46 1.98 2.54; C10 -5.06 -0.05 1.94; H11 -6.09 0.13 2.28; C12 -4.56 -1.41 2.07; H13 -5.30 -2.20 2.26; C14 -3.18 -1.69 2.28; H15 -2.85 -2.67 2.63; Ru(s) -0.58 -1.47 -0.25; Ru(s) -0.56 1.29 -0.26; Ru(s) 1.70 -0.09 0.10; Ru(s) -3.21 -1.52 0.13; Ru(s) -3.20 1.35 0.09; Ru(s) -5.44 -0.07 -0.23"}}, "run_times": ["a search for a fragment's poses with the learned potential PET-MAD (71 atoms): 743 s on 16 vCPUs (Intel Xeon).", "a search for a step's saddles with the learned potential PET-MAD (71 atoms): 527 s on 16 vCPUs (AMD EPYC).", "rev-vdW-DF2 search for a saddle and its ends in our DFT code, with the learned potential PET-MAD choosing the steps (71 atoms): 323 s on 16 vCPUs (AMD EPYC).", "rev-vdW-DF2 relaxation of a slab in our DFT code (56 atoms): 27 s on 16 vCPUs (AMD EPYC).", "rev-vdW-DF2 single point on a slab in our DFT code, with a search for lower electronic states, 3 runs (56 to 71 atoms): 19 to 879 s each on 16 vCPUs (AMD EPYC, Intel Xeon).", "r²SCAN+rVV10 single point on a slab in our DFT code, with a search for lower electronic states, 2 runs (56 to 71 atoms): 129 to 134 s each on 16 vCPUs (AMD EPYC).", "optB88-vdW single point on a slab in our DFT code, with a search for lower electronic states, 2 runs (56 to 71 atoms): 45 to 118 s each on 16 vCPUs (AMD EPYC, Intel Xeon).", "RPBE single point on a slab in our DFT code, with a search for lower electronic states, 2 runs (56 to 71 atoms): 65 to 68 s each on 16 vCPUs (AMD EPYC, Intel Xeon).", "searches for saddles and their ends with a learned potential, and not DFT (71 atoms): 20 s on one shared H100.", "rev-vdW-DF2 force constants of an adsorbate by finite differences in our DFT code, 3 runs (71 atoms): 309 to 810 s each on 16 vCPUs (AMD EPYC, Intel Xeon)."]}